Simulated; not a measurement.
{"formula": "FeAsP", "space_group": "Pmn2_1", "property": "lattice thermal conductivity", "of": {"temperature_K": 300}, "method": {"name": "the phonons' Boltzmann equation with three-phonon, four-phonon and isotope scattering, and wave-like tunnelling between branches, on forces from r²SCAN", "program": "The DFT code, phono3py 4.13 and FourPhonon 1.3, with our own scripts for the force constants", "known_error": "In our test of r²SCAN near 300 K on 44 crystals that are bonded in three dimensions, it lay typically 13% above single crystals' measured values and 50% above polycrystals', and one in ten was off by a factor of 2."}, "notes": ["As and P are ordered here on sites with like surroundings, over which a real sample may mix them at random. The conductivity is the ordered model's. Scattering by disorder is left out, so the disordered alloy's may be several times lower, above all where it mixes unlike masses.", "The conductivity is a mean over directions, for the perfect lattice as it is at 0 K, whether or not that survives to this temperature.", "The force constants were fitted to the forces in 244 randomly displaced supercells, with Born charges found by perturbation theory with r²SCAN.", "The strongest bonds set the cubic forces' share, which says little of a loosely held atom.", "The carriers' medians are weighted by the heat that each mode carries, and that of the free path needn't be the product of the other two. These medians follow whichever modes still carry the heat, so more scattering can raise them.", "Branches are counted from the lowest at each wavevector.", "The phonons' mesh has 2,079 wavevectors, and a listed mode's share of the heat is that of all its equivalent wavevectors together. The modes nearest Γ also stand for the longer waves that the mesh misses, so their shares, and those of the lowest frequencies, depend on the mesh.", "The grains' walls are taken to scatter every phonon. The values by axis within one grain include tunnelling.", "Wavevectors q are in the reciprocal axes of the conventional cell.", "The remaining notes are on the crystal's structure and ground state.", "r²SCAN puts the magnetic metals Cr, Fe and Co too low in energy beside many of their compounds, so one that has been made can seem unstable, most of all where that element is among its competing phases."], "structure": {"cell": {"a": 2.797, "b": 5.095, "c": 5.797}, "sites": [["Fe", "2a", 0, 0.2327, 0], ["As", "2a", 0, 0.4207, 0.3725], ["P", "2a", 0, 0.0697, 0.6404]], "relaxed_in": "r²SCAN", "starting_structure": "a calculated one from the Alexandria database"}, "values": {"conductivity_W_per_m_K": 42, "conductivity_by_axis_W_per_m_K": {"a": 50, "b": 36, "c": 40}, "isotopically_pure_conductivity_W_per_m_K": 42, "conductivity_in_100_nm_grains_W_per_m_K": 24, "conductivity_by_axis_within_one_100_nm_grain_W_per_m_K": {"a": 30, "b": 18, "c": 23}, "frequency_below_which_heat_is_carried_in_100_nm_grains_cm-1": {"50%": 163, "90%": 295}, "percent_of_heat_by_the_lowest_three_branches_in_100_nm_grains": 53, "lattice_thermal_diffusivity_mm2_per_s": 16, "isochoric_heat_capacity_MJ_per_m3_K": 2.57, "heat_carriers": {"median_free_path_nm": 63, "median_speed_km_per_s": 3.5, "median_lifetime_ps": 18, "percent_of_heat_capacity_that_carries_half_the_heat": 3.5}, "frequency_below_which_heat_is_carried_cm-1": {"50%": 131, "90%": 267}, "percent_of_heat_by_frequency_cm-1": {"0 to 50": 14, "50 to 100": 21, "100 to 150": 24, "150 to 200": 16, "200 to 250": 11, "250 to 300": 8, "300 to 350": 4, "over 350": 2}, "percent_of_heat_by_branch": {"1": 26, "2": 19, "3": 23, "4": 7, "5": 3, "6": 2, "7 to 18": 20}, "modes_that_carry_the_most_heat": [{"branch": 1, "at": "q = (1/21, 0, 0)", "equivalent_wavevectors": 2, "frequency_cm-1": 22, "speed_km_per_s": 3.9, "lifetime_ps": 630, "percent_of_heat": 2.0}, {"branch": 3, "at": "q = (0, 1/11, 0)", "equivalent_wavevectors": 2, "frequency_cm-1": 45, "speed_km_per_s": 7.4, "lifetime_ps": 150, "percent_of_heat": 1.8}, {"branch": 1, "at": "q = (0, 0, 1/9)", "equivalent_wavevectors": 2, "frequency_cm-1": 25, "speed_km_per_s": 3.8, "lifetime_ps": 430, "percent_of_heat": 1.6}, {"branch": 1, "at": "q = (1/21, 1/11, 1/9)", "equivalent_wavevectors": 8, "frequency_cm-1": 44, "speed_km_per_s": 4.1, "lifetime_ps": 110, "percent_of_heat": 1.3}, {"branch": 3, "at": "q = (1/21, 0, 0)", "equivalent_wavevectors": 2, "frequency_cm-1": 38, "speed_km_per_s": 6.6, "lifetime_ps": 130, "percent_of_heat": 1.2}, {"branch": 3, "at": "q = (1/21, 0, 1/9)", "equivalent_wavevectors": 4, "frequency_cm-1": 59, "speed_km_per_s": 7.0, "lifetime_ps": 59, "percent_of_heat": 1.1}, {"branch": 3, "at": "q = (1/21, 1/11, 1/9)", "equivalent_wavevectors": 8, "frequency_cm-1": 78, "speed_km_per_s": 7.3, "lifetime_ps": 30, "percent_of_heat": 1.1}, {"branch": 1, "at": "q = (1/21, 1/11, 0)", "equivalent_wavevectors": 4, "frequency_cm-1": 34, "speed_km_per_s": 4.1, "lifetime_ps": 170, "percent_of_heat": 1.1}], "heat_capacity_weighted_anharmonic_linewidth_percent_of_frequency": 0.26, "cubic_forces_at_classical_thermal_displacements_percent_of_harmonic": 11, "four_phonon_percent_of_heat_carrying_phonons_scattering": 4, "tunnelling_percent_of_conductivity": 0}, "ground_state": {"method": "r²SCAN", "program": "dft", "energy_above_hull_meV_per_atom": 31, "magnetic_order": "none"}, "notes_on_the_results": {"notes": ["The conductivity would be 6% higher without four-phonon scattering, and 6% lower in the relaxation-time approximation.", "Our own correction for the longest sound waves, which phono3py's mesh samples poorly, gives 7% of the conductivity.", "By the fitted force constants, the lowest optical mode at Γ is 141 cm⁻¹, moving the atoms mostly along a, with 98% of its kinetic energy on As; and the lowest mode of the waves that double the cell, at q = (0, 0, 1/2), is 103 cm⁻¹, moving the atoms mostly along a, with 69% of its kinetic energy on As, 20% on Fe and 11% on P. A mode can be low because its atoms are heavy, so these shares needn't show which atom is held most loosely.", "A separate calculation of its harmonic spectrum, by frozen waves, found no imaginary mode at its own wavevectors.", "The remaining notes are on the crystal's structure and ground state.", "At its size, the gap in r²SCAN is typically 20 to 40% too narrow, by our tests, and can be under half the real one."]}, "run_times": {"this_property": ["Drawing of randomly displaced supercells: 2 s on 4 vCPUs (AMD EPYC).", "r²SCAN single point, 12 runs (30 atoms): from 11 s to 26 s (both of those: 24 k-points) on 16 vCPUs (Intel Xeon), summing to 3.0 min.", "r²SCAN single point, 236 runs: from 9 s (18 atoms, 24 k-points) to 61 s (30 atoms, 18 k-points) on 4 vCPUs (Intel Xeon), summing to 1.8 h.", "r²SCAN DFPT permittivity and Born charges with their ground state (6 atoms, 480 k-points, further k-points of its own for the field's response): 39 s on 16 vCPUs (Intel Xeon).", "phono3py and FourPhonon, phonon Boltzmann transport with three-phonon scattering and randomly sampled four-phonon processes, after a fit of force constants to given forces (6 atoms, 2,079 three-phonon q-points): 4.9 min on 16 vCPUs (AMD EPYC).", "Together these used 9.6 vCPU-hours."]}}